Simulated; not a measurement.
{"property": "energy of a planar fault", "host": "RuSi", "host_structure": "B2", "fault": "antiphase boundary on (1 1 0), with a shift of 1/2[1 -1 1]", "series": ["The antiphase boundary on (1 1 0), with a shift of 1/2[1 -1 1] in B2 crystals", "Planar faults in B2 RuSi"], "definition": "The energy is the excess over the perfect crystal, for each unit of the fault's area. As it relaxed, its two sides moved 0.9 Å sideways from the ideal structure's.", "method": "r²SCAN, with plane waves and PAW, in a periodic cell of 24 atoms with no vacuum, and one fault in its 25 Å. The learned potential PET-MAD relaxed 4 shaken starts, and 4 in cells doubled in the plane. r²SCAN relaxed the ideal structure, the potential's lowest and a shake of the best, with the atoms and the cell's third vector free. No atom was added or removed. The plane waves faded out smoothly about a cutoff of 450 eV, with Gaussian smearing of 0.2 eV, and energies are taken to zero width. It was relaxed on 14×10×2 (generalised) k-points, and its energy is on 28×20×4 (generalised). The DFT code's search for lower electronic states ran on each final structure, and included magnetic ones. PBEsol, RPBE and LDA repeated it as single points on r²SCAN's structures, at 360, 360 and 360 eV. The structures were scaled by 0.999 for PBEsol, 1.012 for RPBE and 0.993 for LDA, which brings the pure host to that functional's own volume. There is no spin–orbit coupling, and no vibration or temperature. Neighbours are listed out to 3.08 Å, or to 1.22 times the nearest one's distance if that is more.", "known_errors": "This method missed its check against measurements. On 15 faults in eight ordered metals the median error was 41% (57 mJ/m²), 13 were too high, seven of them twofold or more, and only 52 of 75 pairs were in the right order. Cells half as long again moved 14 faults' energies by 1.2 mJ/m² (0.5%) on average, and at most by 9 (2.5%). A search with about three times the starts changed none of 19 boundaries drawn at random. A metal's expansion is an estimate, corrected by the finer mesh's stress and a guessed stiffness, and can differ by 0.05 Å from its relaxed structure's.", "fault_energy_mJ_per_m2": {"r2SCAN": 262, "PBEsol": 337, "RPBE": 254, "LDA": 331}, "agreement": "The methods agree on the sign. They span 83, or 28% of their mean size.", "at_the_fault_r2SCAN": {"energy_for_each_cell_of_the_plane_meV": 196.5, "area_of_that_cell_ang2": 12.01, "on_the_coarser_mesh_mJ_per_m2": 285, "expansion_along_the_normal_ang": 0.13, "nearest_inequivalent_atoms": [{"element": "Ru", "height_ang": -3.28, "neighbours_ang": "2 Si at 2.470, 2 Si at 2.510, 2 Si at 2.539, 2 Si at 2.615, 1 Ru at 2.853, 2 Ru at 2.903, 2 Ru at 2.914, 1 Ru at 2.932", "bader_charge_e": -0.77}, {"element": "Si", "height_ang": -3.2, "neighbours_ang": "2 Ru at 2.442, 2 Ru at 2.510, 2 Ru at 2.539, 2 Ru at 2.569, 1 Si at 2.909, 2 Si at 2.914, 1 Si at 2.926, 1 Si at 2.934, 1 Si at 2.950", "bader_charge_e": 0.84}, {"element": "Ru", "height_ang": -1.25, "neighbours_ang": "2 Si at 2.442, 1 Si at 2.458, 2 Si at 2.477, 2 Si at 2.578, 1 Ru at 2.853, 2 Ru at 2.914, 1 Ru at 2.932, 2 Ru at 2.956", "bader_charge_e": -0.84}, {"element": "Si", "height_ang": -1.1, "neighbours_ang": "1 Ru at 2.458, 2 Ru at 2.477, 2 Ru at 2.578, 2 Ru at 2.615, 2 Si at 2.691, 2 Si at 2.914, 1 Si at 2.934, 1 Si at 2.950", "bader_charge_e": 0.67}, {"element": "Si", "height_ang": 0.96, "neighbours_ang": "1 Ru at 2.458, 2 Ru at 2.477, 2 Ru at 2.578, 2 Ru at 2.615, 2 Si at 2.691, 2 Si at 2.914, 1 Si at 2.934, 1 Si at 2.950", "bader_charge_e": 0.67}, {"element": "Ru", "height_ang": 1.1, "neighbours_ang": "2 Si at 2.442, 1 Si at 2.458, 2 Si at 2.477, 2 Si at 2.578, 1 Ru at 2.853, 2 Ru at 2.914, 1 Ru at 2.932, 2 Ru at 2.956", "bader_charge_e": -0.84}, {"element": "Si", "height_ang": 3.06, "neighbours_ang": "2 Ru at 2.442, 2 Ru at 2.510, 2 Ru at 2.539, 2 Ru at 2.569, 1 Si at 2.909, 2 Si at 2.914, 1 Si at 2.926, 1 Si at 2.934, 1 Si at 2.950", "bader_charge_e": 0.84}, {"element": "Ru", "height_ang": 3.13, "neighbours_ang": "2 Si at 2.470, 2 Si at 2.510, 2 Si at 2.539, 2 Si at 2.615, 1 Ru at 2.853, 2 Ru at 2.903, 2 Ru at 2.914, 1 Ru at 2.932", "bader_charge_e": -0.77}, {"element": "Si", "height_ang": 5.13, "neighbours_ang": "2 Ru at 2.470, 2 Ru at 2.521, 2 Ru at 2.527, 2 Ru at 2.555, 1 Si at 2.909, 2 Si at 2.914, 3 Si at 2.923", "bader_charge_e": 0.81}, {"element": "Ru", "height_ang": 5.18, "neighbours_ang": "2 Si at 2.492, 2 Si at 2.521, 2 Si at 2.527, 2 Si at 2.569, 3 Ru at 2.903, 1 Ru at 2.907, 2 Ru at 2.914", "bader_charge_e": -0.77}]}, "starts_on_the_coarser_mesh_r2SCAN": [{"start": "the ideal structure", "atoms": 24, "energy_mJ_per_m2": 1475, "sideways_move_from_the_ideal_ang": 0.0}, {"start": "the potential's lowest", "atoms": 24, "energy_mJ_per_m2": 286, "sideways_move_from_the_ideal_ang": 0.92, "ended": "as the one given"}, {"start": "a shake of the best", "atoms": 24, "energy_mJ_per_m2": 286, "sideways_move_from_the_ideal_ang": 0.92}], "perfect_crystal_r2SCAN": {"space_group": "Pm-3m (221)", "unstrained_cell_to_which_the_indices_refer": {"a_ang": 2.914, "b_ang": 2.914, "c_ang": 2.914, "alpha": 90.0, "beta": 90.0, "gamma": 90.0}, "bulk_modulus_at_fixed_shape_and_sites_GPa": 279, "atoms": [{"element": "Ru", "neighbours_ang": "8 Si at 2.523, 6 Ru at 2.914", "bader_charge_e": -0.77}, {"element": "Si", "neighbours_ang": "8 Ru at 2.523, 6 Si at 2.914", "bader_charge_e": 0.77}]}, "structure_r2SCAN": {"space_group": "C2/m (12)", "cell_ang": [[2.914, 0.0, 0.0], [0.0, 4.121, 0.0], [-1.457, -1.138, 24.859]], "atoms_ang": ["Ru -0.003 1.606 1.040", "Si 1.453 -0.455 1.044", "Ru -0.003 -0.454 3.093", "Si 1.453 1.606 3.108", "Ru -0.003 1.605 5.143", "Si 1.453 -0.455 5.170", "Ru -0.003 -0.458 7.192", "Si 1.453 1.606 7.242", "Ru -0.003 1.600 9.237", "Si 1.453 -0.442 9.308", "Ru -0.003 -0.516 11.266", "Si 1.453 1.606 11.408", "Ru 1.453 0.528 13.617", "Si -0.003 2.526 13.475", "Ru 1.453 2.533 15.646", "Si -0.003 0.454 15.575", "Ru 1.453 0.470 17.691", "Si -0.003 2.527 17.641", "Ru 1.453 2.527 19.740", "Si -0.003 0.467 19.713", "Ru 1.453 0.466 21.790", "Si -0.003 2.527 21.775", "Ru 1.453 2.527 23.843", "Si -0.003 0.467 23.839"]}, "run_times": ["r²SCAN relaxation of the perfect crystal, in the DFT code (2 atoms): 16 s on 8 vCPUs (AMD EPYC).", "a search of a boundary's structures on the learned potential PET-MAD (24 atoms): 30 s on 16 vCPUs (Intel Xeon).", "r²SCAN relaxation of a fault, with single points of it and of the perfect crystal, in the DFT code (24 atoms): 688 s on 16 vCPUs (AMD EPYC).", "PBEsol search for the perfect crystal's volume, in the DFT code (2 atoms): 4 s on 8 vCPUs (AMD EPYC).", "PBEsol single points on r²SCAN's structures, in the DFT code (24 atoms): 167 s on 16 vCPUs (AMD EPYC).", "RPBE search for the perfect crystal's volume, in the DFT code (2 atoms): 6 s on 8 vCPUs (AMD EPYC).", "RPBE single points on r²SCAN's structures, in the DFT code (24 atoms): 160 s on 16 vCPUs (AMD EPYC).", "LDA search for the perfect crystal's volume, in the DFT code (2 atoms): 5 s on 8 vCPUs (AMD EPYC).", "LDA single points on r²SCAN's structures, in the DFT code (24 atoms): 148 s on 16 vCPUs (AMD EPYC)."]}